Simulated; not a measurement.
{"formula": "PdMo(NH3)4O4", "space_group": "I4_1/amd", "property": "orbital make-up of the electronic states", "method": {"name": "r²SCAN+rVV10, with Löwdin's projections of the states", "program": "our DFT code", "known_error": "In our tests on 61 crystals, our DFT code and VASP agreed within 0.05 eV on a centre and 1 point on a share nine times in ten, but another choice of orbitals often changes a share by 10 to 60% of itself, and typically moves a centre by 0.1 eV, or by 0.3 for an early metal's d and 0.7 for a metal's p."}, "notes": ["Our DFT code projects the states on free atoms' orbitals, made orthogonal by Löwdin's method, and our own script averages over energy, so counts and shares are approximate.", "A shell's centre is the mean energy of the middle 80% of its filled states, over all its element's atoms, and its marks are the means around their 10% and 90% points. Its count includes its share of the bonds, so a formally empty shell has one too.", "What a shell has below the lowest energy that is counted, as in the 2s bands of N, O and F, is left out, so its count can be short.", "Energies are from the valence-band top, and states are counted down to −12 eV. A shell may have gaps between its marks, so its centre is a mean and needn't be a level. Weight in a distant band can pull a mark far out, and the centre too.", "The shares of the highest filled and the lowest empty state are means over any states that are degenerate with them. Those within 0.3 eV can differ, since a flatter band nearby can outweigh that state.", "The rest of the states lies in shells that aren't named, such as most elements' outer s, or in no orbital, as between the atoms. Most metals' empty p shells aren't projected on, so their neighbours' counts and shares take in part of that weight.", "The remaining notes are on the crystal's structure and ground state.", "In a crystal of molecules, the gap in r²SCAN+rVV10 was typically 35 to 45% narrower than by G₀W₀ in our tests."], "values": {"filled_shells": {"Pd 4d": {"electrons_per_atom": 8.7, "centre_eV": -1.01, "lower_mark_eV": -5.1, "upper_mark_eV": 0.0}, "Mo 4d": {"electrons_per_atom": 3.5, "centre_eV": -3.97, "lower_mark_eV": -4.8, "upper_mark_eV": -3.6}, "O 2p": {"electrons_per_atom": 4.8, "centre_eV": -2.36, "lower_mark_eV": -4.4, "upper_mark_eV": -1.3}, "N 2p": {"electrons_per_atom": 4.3, "centre_eV": -5.59, "lower_mark_eV": -7.3, "upper_mark_eV": -2.3}, "H 1s": {"electrons_per_atom": 0.4, "centre_eV": -6.78, "lower_mark_eV": -7.4, "upper_mark_eV": -4.5}}, "shares_within_0.3_eV_of_the_valence_band_top_percent": {"Pd 4d": 77, "N 2p": 8, "O 2p": 2, "the rest": 13}, "shares_within_0.3_eV_of_the_conduction_band_bottom_percent": {"Pd 4d": 47, "N 2p": 34, "H 1s": 1, "O 2p": 1, "Mo 4d": 1, "the rest": 15}, "shares_of_the_highest_filled_state_percent": {"Pd 4d": 78, "N 2p": 8, "O 2p": 2, "the rest": 13}, "shares_of_the_lowest_empty_state_percent": {"Pd 4d": 49, "N 2p": 31, "H 1s": 2, "O 2p": 1, "the rest": 17}}, "structure": {"origin_choice": 2, "cell": {"a": 7.394, "c": 15.436}, "sites": [["Pd", "4a", 0, 0.75, 0.125], ["Mo", "4b", 0, 0.25, 0.375], ["O", "16h", 0, 0.0538, 0.3094], ["N", "16h", 0, 0.0264, 0.1254], ["H", "16h", 0, 0.0614, 0.19], ["H", "32i", 0.1113, 0.0835, 0.0968]], "relaxed_in": "r²SCAN+rVV10", "starting_structure": "a calculated one from the Materials Project"}, "ground_state": {"method": "r²SCAN+rVV10", "program": "our DFT code", "energy_above_hull_meV_per_atom": 0, "magnetic_order": "none"}, "run_times": {"this_property": ["Our DFT code, r²SCAN+rVV10 single point with density of states (44 atoms, 4×4×4 k-mesh, 9×9×9 k-mesh for the density of states): 43 s on 16 vCPUs (AMD EPYC)."]}}